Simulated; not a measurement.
{"formula": "Ca2Zn4GeSi3", "space_group": "P-4m2", "property": "relaxed structure and formation energy", "method": {"name": "r²SCAN", "program": "dft", "known_error": "On alloys and other crystals with few anions or none in our tests, it missed measured formation enthalpies by 0.05 eV per atom and volumes by 1.5% on average. Its competing phases and elements may have used any of our builds. Put on one zero, their energies agreed within 0.13 meV per atom in nine of ten, but about one magnetic run in fifty ended in another state."}, "notes": ["A learned potential took the relaxation's first steps, and DFT finished it. No distortion of lower symmetry was looked for, except any that an order of spins or orbitals brings, so the crystal may be unstable against one.", "The hull is built from a list of measured and predicted phases of these elements, in the same method. Most of those were relaxed by a learned potential and then loosely by DFT, which in a few left the potential's cell as it was.", "The states at the Fermi level are averaged over about 0.1 eV.", "A label such as Zn1 counts that element's sites, in the structure's order.", "Our list of phases has no other structure of this formula, so none was compared."], "structure": {"cell": {"a": 4.181, "c": 10.439}, "sites": [["Ca", "2g", 0, 0.5, 0.2468], ["Zn", "1a", 0, 0, 0], ["Zn", "1b", 0.5, 0.5, 0], ["Zn", "2g", 0, 0.5, 0.6378], ["Ge", "1c", 0.5, 0.5, 0.5], ["Si", "1d", 0, 0, 0.5], ["Si", "2g", 0, 0.5, 0.865]], "relaxed_in": "r²SCAN", "before_relaxation": {"source": "a calculated one from the Alexandria database", "space_group": "P-4m2", "cell": {"a": 4.217, "c": 10.547}, "sites": [["Ca", "2g", 0, 0.5, 0.248], ["Zn", "1a", 0, 0, 0], ["Zn", "1b", 0.5, 0.5, 0], ["Zn", "2g", 0, 0.5, 0.6381], ["Ge", "1c", 0.5, 0.5, 0.5], ["Si", "1d", 0, 0, 0.5], ["Si", "2g", 0, 0.5, 0.8648]]}}, "values": {"formation_energy_eV_per_atom": -0.317, "energy_above_hull_meV_per_atom": 55, "cohesive_energy_eV_per_atom": 3.11, "band_gap_eV": 0.0, "states_at_fermi_level_per_eV_per_atom": 0.17, "unenhanced_sommerfeld_coefficient_mJ_per_K2_per_mol_of_atoms": 0.4, "density_g_per_cm3": 4.54, "volume_Å3_per_atom": 18.25, "magnetic_order": "none", "dimensions_of_bonding": 3, "is_polar": false, "nearest_neighbours_Å": {"Zn–Si": 2.37, "Zn–Ge": 2.54, "Ca–Si": 3.18}, "neighbours": {"Ca": "6 Si (4 at 3.18 and 2 at 3.37 Å), 8 Zn (4 at 3.19 and 4 at 3.32 Å) and 2 Ge at 3.37 Å [1 more Si at 3.99 Å]", "Zn1 and Zn2": "4 Si at 2.52 Å, 4 Zn at 2.96 Å and 4 Ca at 3.32 Å", "Zn3": "3 Si (1 at 2.37 and 2 at 2.54 Å), 2 Ge at 2.54 Å and 4 Ca at 3.19 Å", "Ge": "4 Zn at 2.54 Å, 4 Si at 2.96 Å and 4 Ca at 3.37 Å [distorted cuboctahedron]", "Si1": "4 Zn at 2.54 Å, 4 Ge at 2.96 Å and 4 Ca at 3.37 Å [distorted cuboctahedron]", "Si2": "5 Zn (1 at 2.37 and 4 at 2.52 Å) and 4 Ca at 3.18 Å"}, "lowest_mixture_of_other_formulas": [{"formula": "Ca2Zn5Si3", "space_group": "P4mm", "share_of_atoms": 0.476, "formation_energy_eV_per_atom": -0.361, "structure_is_by_analogy": true}, {"formula": "CaZnGe", "space_group": "P6_3/mmc", "share_of_atoms": 0.3, "formation_energy_eV_per_atom": -0.624, "structure_is_from": "the Materials Project"}, {"formula": "Si", "share_of_atoms": 0.157}, {"formula": "Ca4Zn51", "space_group": "R-3", "share_of_atoms": 0.067, "formation_energy_eV_per_atom": -0.196, "structure_is_from": "the Materials Project"}], "energy_above_that_mixture_meV_per_atom": 55}, "notes_on_the_results": {"notes": ["The formation energy is relative to fcc Ca, hcp Zn, diamond Ge and diamond Si.", "No lower state came from starting with parallel spins.", "Its electrons could fill whole bands, but these overlap the next by at least 0.77 eV."]}, "run_times": {"relaxation_and_ground_state": ["The learned potential PET-MAD, first guess at the structure, which DFT may not use (10 atoms): 14 s on 4 vCPUs (Intel Xeon).", "r²SCAN single point, 5 runs (10 atoms): from 14 s (196 k-points, light settings) to 26 s (486 k-points) on 4 vCPUs (Intel Xeon), summing to 97 s.", "r²SCAN relaxation (10 atoms, 200 k-points, 5 steps): 29 s on 4 vCPUs (Intel Xeon).", "r²SCAN single point with band energies, 2 runs (10 atoms, 256 k-points): 7 s (bands at 126 k-points) and 10 s (bands at 379 k-points) on 16 vCPUs (AMD EPYC).", "r²SCAN single point with band energies, 2 runs (10 atoms, 256 k-points): 15 s (bands at 36 k-points) and 18 s (bands at 17 k-points) on 4 vCPUs.", "Together these used 16 vCPU-minutes."]}}